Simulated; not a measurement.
{"material": "amorphous SiO₂/largely crystalline HfO₂ with an oxide layer of Ac, at 10.9×10¹⁴ cations/cm²", "family": "thinner and thicker dipole layers between amorphous silica and largely crystalline hafnia", "design": {"dopant": "Ac", "codopant": null, "share": 50, "cations": 12}, "added_cations_1e14_per_cm2": {"Ac": 10.88}, "method": "Learned potentials made this structure. NEP89 quenched the two films, and PET-MAD relaxed them, and then, with every mass set to 25 u, melted the middle of the stack at 5000 K, held it at 3200 K for 4.5 ps, cooled it to 1400 K in 9 ps and then to 100 K, and relaxed it. r²SCAN at 500 eV (PAW, Γ point, dipole correction) then relaxed it for up to 12 steps, towards 0.12 eV/Å. Atoms tagged 0 stayed where the potentials put them, and those tagged 2 moved as one body. The undoped stacks' and crystalline oxides' values were calculated beforehand in the DFT code, with the same PAW files. A threshold shift is the vacuum step of a blank, which is the same stack with a layer of HfO₂, less this stack's. The blank's layer has as many cations as this one. What HSE06 adds to the blank is taken from a blank with eight. No cell was tested for whether bonds still join the silica to the hafnia.", "check_against_measurements": "At this dose the method failed its check. With La, Al and Y, mean shifts from the blank were 0.37 V off, where predicting no shift gives 0.29, though the three came out in the measured order. From the stack with no layer, which wasn't the check's zero, they were 0.20 V off. The measured values were interpolated or scaled from other doses, and the other elements and quantities are unchecked at this one. No measured shift was compared for Ac.", "limits": "There is no silicon channel, gate metal or fixed charge, and the layer was put at the interface by hand. The potentials have no explicit long-range electrostatics. PET-MAD's energies favour large dipoles more than r²SCAN's do, so it probably exaggerates differences between layers. The slab's free faces can set its gap. The melt's height is fixed by an assumed volume for each oxide, which the added thickness mostly repeats.", "note": "This is one small glass. Its step scatters from glass to glass by 0.6 to 1.2 V, depending on the layer, so only the mean of many is a prediction. A state's shares are as the DFT code divides it among the atoms, and another division would give other shares.", "zero_of_the_shifts": "The blank only adds HfO₂ to HfO₂, which should shift nothing, yet its vacuum step lies 0.41 ± 0.05 V from that of the stack with no layer, for an unknown cause. So the zero of these shifts is unsure by about that much, and those from the blank were mostly more negative than the measured ones.", "threshold_shift_of_all_cells_V": {"mean": -0.761, "standard_error": 0.081, "cells": 127, "mean_from_the_stack_with_no_layer": -0.349}, "r2SCAN": {"vacuum_step_hafnia_less_silica_eV": -0.435, "slab_gap_eV": 3.785, "highest_filled_state_shares": {"O": 0.91, "Si": 0.0, "Hf": 0.01, "Ac": 0.08}, "lowest_empty_state_shares": {"O": 0.55, "Si": 0.0, "Hf": 0.35, "Ac": 0.1}, "threshold_shift_V": -1.443, "largest_force_left_eV_per_angstrom": 0.074, "dopants": {"Ac": {"effective_coordination_number": 6.01, "oxygen_bond_angstrom": 2.554, "share_of_its_oxygens_on_Si": 0.26, "share_of_its_oxygens_on_Hf": 0.7}}, "Si_O_Si_bridges": 43, "oxygens_on_one_Si": 10, "O_O_bonds": 0}, "structure_from_the_learned_potentials": {"cell_angstrom": [10.5, 10.5, 32.0], "elements": "O O O O O O Si O O O O Si O Si O O O O O O Si Si O O O Si O O Si Si O O Si O O O Si Si O O O Si O Si O Si O O O O O Si Si Si O O Si Si O Si O Si O Si O O O Si O O O Si O O O Hf O O O Hf Hf Hf O O O Hf Hf O O O O O O O O O O O Hf O O Hf O Hf O Hf O O Hf Hf O O Hf O O Hf Hf Hf O O O O O Hf Hf Hf O O O O O O Hf O O O Hf Hf O O Hf Hf O O Ac O O O Ac O Ac O Ac O O O Ac O O Ac O O O Ac Ac Ac O O Ac Ac Ac O O O", "tags": "100011010110110101000100011010111101001101001011100110001101101100100010121122221211212212122221111112212112212121122112222121111212211211122212111111111111111111111111111111", "positions_angstrom": [[0.444, 4.852, 13.334], [0.661, 9.747, 8.384], [6.392, 0.08, 6.12], [7.056, 6.276, 8.009], [2.325, 9.998, 14.922], [6.72, 4.5, 10.118], [3.548, 4.322, 8.631], [3.955, 0.22, 13.104], [1.014, 5.761, 5.761], [1.949, 9.142, 10.756], [2.907, 5.396, 12.496], [2.032, 4.522, 6.06], [5.845, 6.108, 12.134], [6.892, 9.51, 10.094], [0.21, 8.219, 6.266], [8.736, 2.095, 9.681], [8.786, 9.761, 7.109], [3.604, 5.134, 10.026], [6.623, 9.384, 8.534], [3.448, 2.837, 9.278], [7.683, 5.137, 8.94], [6.65, 7.486, 12.2], [4.848, 4.446, 7.662], [6.923, 8.059, 6.184], [3.56, 4.6, 5.408], [10.25, 6.465, 9.788], [4.917, 3.723, 11.896], [0.083, 6.417, 8.173], [1.548, 10.249, 9.629], [8.781, 2.547, 8.134], [8.842, 8.433, 18.385], [2.303, 3.139, 11.531], [5.397, 10.257, 12.549], [5.733, 10.317, 10.948], [0.452, 0.403, 6.006], [2.639, 2.144, 14.412], [10.4, 6.648, 6.563], [6.131, 1.59, 6.687], [0.787, 5.604, 10.74], [0.453, 9.667, 12.823], [1.228, 3.154, 5.611], [1.328, 5.731, 12.295], [7.602, 1.926, 7.246], [0.953, 1.858, 6.572], [10.236, 7.92, 10.608], [5.069, 4.354, 6.055], [8.777, 5.862, 9.931], [6.909, 8.022, 10.712], [7.304, 4.101, 12.903], [2.431, 1.623, 7.182], [10.278, 2.245, 7.626], [3.412, 0.744, 14.597], [9.285, 0.925, 10.648], [3.51, 1.493, 8.374], [5.62, 2.829, 5.735], [5.017, 1.381, 7.84], [0.78, 9.859, 14.463], [6.314, 4.57, 11.72], [8.871, 6.285, 6.076], [3.439, 4.244, 11.424], [0.444, 0.748, 10.392], [7.275, 6.494, 6.418], [0.035, 8.642, 15.177], [0.816, 8.494, 11.698], [2.263, 4.556, 7.672], [8.531, 4.134, 8.002], [8.373, 10.113, 10.376], [10.399, 9.663, 6.939], [6.222, 5.468, 5.663], [3.064, 0.186, 9.183], [1.218, 7.304, 12.699], [7.186, 9.444, 6.998], [4.106, 1.18, 22.93], [4.028, 10.224, 26.579], [8.481, 9.224, 21.559], [9.343, 7.539, 22.349], [9.264, 2.577, 24.578], [7.524, 7.784, 26.534], [7.53, 10.226, 26.582], [5.775, 3.825, 26.162], [5.334, 2.794, 22.346], [7.526, 1.166, 25.057], [9.285, 1.387, 20.554], [0.514, 6.598, 22.878], [4.025, 2.531, 26.529], [9.34, 9.935, 19.766], [4.03, 6.411, 25.056], [9.277, 0.047, 24.768], [4.902, 4.439, 15.738], [4.024, 4.974, 26.587], [5.641, 4.71, 22.176], [2.27, 2.571, 24.576], [0.53, 4.97, 26.592], [9.272, 7.825, 24.576], [5.779, 0.048, 24.764], [5.809, 1.991, 20.58], [3.755, 3.344, 18.035], [6.918, 4.56, 19.349], [5.582, 4.369, 17.734], [0.658, 3.296, 21.751], [0.894, 4.937, 19.226], [5.779, 9.076, 26.154], [5.773, 2.574, 24.574], [7.506, 9.463, 17.328], [7.525, 4.975, 26.591], [9.308, 2.272, 22.424], [0.899, 2.628, 16.802], [0.52, 2.528, 26.532], [9.274, 3.825, 26.166], [7.594, 2.4, 19.571], [5.778, 5.295, 24.772], [8.151, 3.589, 21.351], [7.527, 6.414, 25.062], [3.405, 3.479, 21.859], [5.591, 8.935, 17.778], [2.28, 9.073, 26.154], [0.531, 6.408, 25.059], [7.157, 5.496, 21.263], [6.24, 7.26, 20.637], [2.286, 7.82, 24.57], [7.519, 2.532, 26.534], [4.034, 7.781, 26.527], [9.278, 5.298, 24.779], [2.4, 9.452, 20.278], [4.027, 1.162, 25.054], [2.199, 1.985, 22.458], [0.475, 8.906, 20.431], [2.91, 6.744, 16.03], [7.678, 6.602, 22.934], [0.535, 7.779, 26.526], [0.417, 1.099, 22.976], [2.278, 5.293, 24.769], [9.278, 9.077, 26.159], [9.106, 3.005, 18.267], [2.63, 9.682, 18.389], [0.528, 10.22, 26.585], [9.603, 1.802, 16.561], [4.883, 7.782, 19.388], [10.456, 5.976, 16.462], [2.275, 0.045, 24.766], [0.526, 1.16, 25.059], [2.276, 3.824, 26.162], [9.064, 6.349, 20.766], [5.779, 7.823, 24.57], [9.122, 5.604, 18.413], [7.398, 8.321, 15.7], [5.718, 8.655, 12.984], [3.045, 7.447, 20.205], [0.915, 2.536, 19.223], [6.412, 2.49, 17.744], [6.454, 2.618, 14.81], [7.466, 1.321, 22.894], [0.651, 2.415, 12.907], [9.14, 1.286, 12.191], [4.547, 9.616, 20.425], [7.985, 7.375, 13.085], [8.339, 9.747, 13.92], [6.474, 0.651, 13.342], [7.933, 0.52, 16.07], [4.62, 0.927, 18.36], [10.45, 0.711, 14.806], [7.176, 5.386, 16.573], [10.132, 0.411, 18.108], [8.894, 5.584, 14.672], [1.273, 7.906, 17.083], [5.258, 7.034, 15.717], [8.823, 3.119, 15.231], [4.541, 0.846, 15.739], [1.887, 5.466, 21.312], [2.481, 4.248, 16.044], [6.217, 9.662, 22.261], [4.849, 6.262, 18.071], [7.417, 0.277, 19.048], [2.268, 0.935, 20.708]]}, "structure_after_r2SCAN": {"cell_angstrom": [10.5, 10.5, 32.0], "elements": "O O O O O O Si O O O O Si O Si O O O O O O Si Si O O O Si O O Si Si O O Si O O O Si Si O O O Si O Si O Si O O O O O Si Si Si O O Si Si O Si O Si O Si O O O Si O O O Si O O O Hf O O O Hf Hf Hf O O O Hf Hf O O O O O O O O O O O Hf O O Hf O Hf O Hf O O Hf Hf O O Hf O O Hf Hf Hf O O O O O Hf Hf Hf O O O O O O Hf O O O Hf Hf O O Hf Hf O O Ac O O O Ac O Ac O Ac O O O Ac O O Ac O O O Ac Ac Ac O O Ac Ac Ac O O O", "tags": "100011010110110101000100011010111101001101001011100110001101101100100010121122221211212212122221111112212112212121122112222121111212211211122212111111111111111111111111111111", "positions_angstrom": [[0.488, 4.823, 13.276], [0.661, 9.747, 8.384], [6.392, 0.08, 6.12], [7.056, 6.276, 8.009], [2.353, 9.837, 14.856], [6.708, 4.456, 10.06], [3.548, 4.322, 8.631], [3.948, 0.033, 13.01], [1.014, 5.761, 5.761], [1.997, 9.05, 10.652], [2.979, 5.357, 12.467], [2.032, 4.522, 6.06], [5.842, 6.022, 12.086], [6.898, 9.444, 10.087], [0.21, 8.219, 6.266], [8.727, 2.021, 9.65], [8.786, 9.761, 7.109], [3.63, 5.13, 10.012], [6.623, 9.384, 8.534], [3.448, 2.837, 9.278], [7.683, 5.137, 8.94], [6.683, 7.384, 12.08], [4.848, 4.446, 7.662], [6.923, 8.059, 6.184], [3.56, 4.6, 5.408], [10.268, 6.422, 9.79], [4.927, 3.627, 11.814], [0.083, 6.417, 8.173], [1.559, 10.226, 9.63], [8.781, 2.547, 8.134], [8.976, 8.157, 18.167], [2.248, 3.16, 11.483], [5.417, 10.155, 12.495], [5.728, 10.247, 10.89], [0.452, 0.403, 6.006], [2.663, 1.984, 14.287], [10.4, 6.648, 6.563], [6.131, 1.59, 6.687], [0.829, 5.562, 10.687], [0.518, 9.6, 12.699], [1.228, 3.154, 5.611], [1.396, 5.663, 12.246], [7.602, 1.926, 7.246], [0.953, 1.858, 6.572], [10.256, 7.879, 10.567], [5.069, 4.354, 6.055], [8.79, 5.824, 9.929], [6.857, 7.914, 10.575], [7.339, 4.035, 12.811], [2.431, 1.623, 7.182], [10.278, 2.245, 7.626], [3.43, 0.597, 14.504], [9.288, 0.859, 10.634], [3.51, 1.493, 8.374], [5.62, 2.829, 5.735], [5.017, 1.381, 7.84], [0.832, 9.691, 14.342], [6.312, 4.487, 11.671], [8.871, 6.285, 6.076], [3.449, 4.188, 11.4], [0.447, 0.703, 10.38], [7.275, 6.494, 6.418], [0.034, 8.471, 14.986], [0.884, 8.415, 11.621], [2.263, 4.556, 7.672], [8.531, 4.134, 8.002], [8.391, 10.023, 10.372], [10.399, 9.663, 6.939], [6.222, 5.468, 5.663], [3.064, 0.186, 9.183], [1.33, 7.247, 12.608], [7.186, 9.444, 6.998], [4.256, 0.948, 22.716], [4.188, 9.998, 26.335], [8.588, 8.964, 21.333], [9.526, 7.302, 22.059], [9.424, 2.352, 24.334], [7.684, 7.558, 26.29], [7.69, 10.001, 26.338], [5.935, 3.599, 25.918], [5.492, 2.554, 22.119], [7.687, 0.941, 24.813], [9.41, 1.113, 20.35], [0.676, 6.362, 22.664], [4.186, 2.305, 26.285], [9.44, 9.677, 19.544], [4.19, 6.186, 24.812], [9.437, -0.178, 24.524], [4.835, 4.228, 15.665], [4.184, 4.749, 26.343], [5.816, 4.463, 21.994], [2.43, 2.345, 24.333], [0.69, 4.745, 26.348], [9.432, 7.599, 24.332], [5.939, -0.178, 24.521], [5.943, 1.711, 20.385], [3.827, 3.066, 18.008], [7.003, 4.288, 19.178], [5.585, 4.089, 17.61], [0.794, 3.022, 21.484], [1.087, 4.626, 18.832], [5.94, 8.851, 25.91], [5.933, 2.349, 24.33], [7.592, 9.152, 17.128], [7.685, 4.75, 26.347], [9.462, 2.03, 22.156], [0.977, 2.346, 16.583], [0.68, 2.303, 26.288], [9.434, 3.6, 25.922], [7.7, 2.142, 19.358], [5.939, 5.07, 24.528], [8.291, 3.349, 21.152], [7.687, 6.189, 24.818], [3.564, 3.257, 21.649], [5.684, 8.653, 17.592], [2.441, 8.848, 25.91], [0.691, 6.183, 24.815], [7.296, 5.265, 21.046], [6.334, 7.0, 20.421], [2.446, 7.594, 24.326], [7.68, 2.307, 26.29], [4.194, 7.556, 26.283], [9.438, 5.073, 24.535], [2.508, 9.171, 20.151], [4.187, 0.936, 24.81], [2.355, 1.765, 22.214], [0.566, 8.63, 20.292], [2.958, 6.672, 16.017], [7.848, 6.384, 22.701], [0.696, 7.554, 26.282], [0.584, 0.865, 22.762], [2.439, 5.067, 24.525], [9.438, 8.852, 25.915], [9.201, 2.714, 18.083], [2.704, 9.47, 18.282], [0.688, 9.994, 26.341], [9.677, 1.573, 16.371], [4.962, 7.523, 19.182], [10.572, 5.768, 16.261], [2.435, -0.181, 24.522], [0.686, 0.935, 24.815], [2.436, 3.599, 25.918], [9.233, 6.062, 20.538], [5.94, 7.598, 24.326], [9.23, 5.26, 18.17], [7.514, 7.999, 15.52], [5.804, 8.561, 12.892], [3.132, 7.187, 20.015], [1.09, 2.171, 18.97], [6.505, 2.237, 17.567], [6.538, 2.517, 14.761], [7.609, 1.086, 22.685], [0.616, 2.364, 12.97], [9.126, 1.216, 12.164], [4.642, 9.336, 20.274], [8.084, 7.272, 12.837], [8.385, 9.622, 13.755], [6.484, 0.557, 13.269], [8.021, 0.248, 15.947], [4.702, 0.667, 18.211], [10.488, 0.525, 14.678], [7.214, 5.012, 16.348], [10.31, 0.115, 17.923], [8.906, 5.55, 14.518], [1.218, 7.851, 16.992], [5.264, 6.751, 15.553], [8.998, 2.904, 15.03], [4.589, 0.672, 15.613], [1.975, 5.193, 20.99], [2.369, 4.242, 16.085], [6.337, 9.402, 22.02], [4.934, 5.977, 17.952], [7.549, -0.01, 18.852], [2.434, 0.669, 20.531]]}, "run_times": ["melt and quench of 2 cells with the learned potential PET-MAD, 64 runs (174 atoms): 2,699 to 5,147 s each on 4 vCPUs (AMD EPYC, Intel Xeon).", "r²SCAN relaxation, 128 runs (174 atoms): 419 to 4,135 s each on 16 vCPUs (AMD EPYC, Intel Xeon).", "a step, with no result as it stopped with an error, 8 runs: 7 to 9 s each on 16 vCPUs (AMD EPYC, Intel Xeon)."]}